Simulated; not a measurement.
{"formula": "Ti4Pd2In5", "space_group": "P2/m", "property": "magnetic ground state among collinear orders", "method": {"name": "r²SCAN", "program": "dft", "known_error": "On metals with no moment on V to Ni or in an f shell in our tests, it told rightly whether a magnet has a net moment or is an antiferromagnet in 4 of 7, gave moments to 7 of 18 that have no magnetic order, and made weak magnets' moments several times too large. Its competing phases and elements may have used any of our builds. Put on one zero, their energies agreed within 0.13 meV per atom in nine of ten, but about one magnetic run in fifty ended in another state."}, "notes": ["The moments are spins alone, and a site's is that within a sphere whose radius is about 0.4 of its atom's shortest bond.", "A label such as Ti1 counts that element's sites, in the structure's order.", "r²SCAN can give a metal moments that are too large, or that the real one lacks, and can choose the wrong order."], "caution": "Some of these results are doubtful; see the notes after them.", "structure": {"cell": {"a": 7.429, "b": 3.054, "c": 9.258, "beta": 94.67}, "sites": [["Ti", "2m", 0.2781, 0, 0.5675], ["Ti", "2m", 0.3055, 0, 0.1383], ["Pd", "2n", 0.4218, 0.5, 0.3631], ["In", "1b", 0, 0.5, 0], ["In", "2n", 0.0388, 0.5, 0.3305], ["In", "2n", 0.3459, 0.5, 0.8594]], "relaxed_in": "r²SCAN", "starting_structure": "a calculated one from the Alexandria database"}, "values": {"magnetic_order": "antiferromagnetic", "kind_of_order_is_decided_in_this_method": true, "net_moment_μB_per_formula_unit": 0.0, "site_moments_μB": {"Ti1": [0.68, -0.68], "Ti2": [0.61, -0.61]}, "list_of_orders": [{"order": "the ground state's order (spins opposed in all of the Ti1–Ti1 pairs at 3.62 Å, none of the Ti1–Ti2 pairs at 3.96 Å, all of the Ti2–Ti2 pairs at 4.01 Å and all of the Ti1–Ti1 pairs at 4.24 Å)", "energy_meV_per_magnetic_atom": -17.6}, {"order": "spins opposed in none of the Ti1–Ti1 pairs at 3.62 Å, none of the Ti1–Ti2 pairs at 3.96 Å, all of the Ti2–Ti2 pairs at 4.01 Å and all of the Ti1–Ti1 pairs at 4.24 Å", "energy_meV_per_magnetic_atom": -15.0}, {"order": "spins opposed in all of the Ti1–Ti1 pairs at 3.62 Å, none of the Ti1–Ti2 pairs at 3.96 Å, all of the Ti2–Ti2 pairs at 4.01 Å and none of the Ti1–Ti1 pairs at 4.24 Å", "energy_meV_per_magnetic_atom": -14.1}, {"order": "parallel spins (0.3 to 0.6 μB on Ti)", "energy_meV_per_magnetic_atom": 0}]}, "ground_state": {"method": "r²SCAN", "program": "dft", "energy_above_hull_meV_per_atom": 29}, "notes_on_the_results": {"notes": ["By their coarse meshes of k-points, the list's energies can be several meV off.", "Spins are parallel out to 3.05 Å, and opposed in all of the Ti1–Ti1 pairs at 3.62 Å and in none of the Ti1–Ti2 pairs at 3.95 Å. The spins form alternating (1 1 −1) layers, 1.2 to 1.5 Å apart.", "This is the lowest state found from 35 collinear starts. The list's distances and energies, per Ti, are from rougher runs with fewer k-points, on the structure relaxed from parallel spins. With the two compared states relaxed and with the full k-points, this state lies 18.0 meV per Ti below parallel spins. The list leaves out further states, from −13.6 up."]}}